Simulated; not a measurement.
{"formula": "Hf4Co5Zn", "space_group": "P4/mmm", "property": "electric field gradients and quadrupole couplings", "method": {"name": "r²SCAN", "program": "dft", "known_error": "In our tests on 74 crystals, none a known magnet or with a U, 83 quadrupole couplings lay typically 10% from the measured ones, but small ones can be far off, and in four salts with nearly degenerate d orbitals Fe's Mössbauer splittings were mostly 1.6 to 3 times too large."}, "notes": ["The gradients are for atoms at rest. Vzz is the tensor's principal value of largest size. A coupling is the size of eQVzz/h, for the isotope's tabulated quadrupole moment Q (Stone, IAEA, INDC(NDS)-0833, 2021). A site's number counts its element's sites in the structure's order.", "Spin–orbit coupling is left out, which can move the gradients at and beside Hf. In our tests it moved some heavy elements' by next to nothing, and Bi's in Bi₂Se₃ by over half.", "The remaining notes are on the crystal's structure and ground state.", "r²SCAN puts the magnetic metals Cr, Fe and Co too low in energy beside many of their compounds, so one that has been made can seem unstable, most of all where that element is among its competing phases.", "r²SCAN can give a metal moments that are too large, or that the real one lacks, and can choose the wrong order."], "caution": "Some of these results are doubtful; see the notes after them.", "values": {"sites": {"Hf1": {"Vzz_1e21_V_per_m2": -0.7, "asymmetry": 0.0, "isotope": "177Hf", "quadrupole_coupling_size_MHz": 57.0, "highest_NQR_line_MHz": 12.2}, "Hf2": {"Vzz_1e21_V_per_m2": 5.0, "asymmetry": 0.0, "isotope": "177Hf", "quadrupole_coupling_size_MHz": 408, "highest_NQR_line_MHz": 87.4}, "Co1": {"Vzz_1e21_V_per_m2": 0.5, "asymmetry": 0.0, "Vzz_axis": "along c", "isotope": "59Co", "quadrupole_coupling_size_MHz": 5.06, "highest_NQR_line_MHz": 1.08}, "Co2": {"Vzz_1e21_V_per_m2": 0.51, "asymmetry": 0.0, "Vzz_axis": "along c", "isotope": "59Co", "quadrupole_coupling_size_MHz": 5.22, "highest_NQR_line_MHz": 1.12}, "Co3": {"Vzz_1e21_V_per_m2": -3.47, "asymmetry": 0.0, "Vzz_axis": "along c (towards a neighbouring Co)", "isotope": "59Co", "quadrupole_coupling_size_MHz": 35.3, "highest_NQR_line_MHz": 7.56}, "Zn": {"Vzz_1e21_V_per_m2": -1.81, "asymmetry": 0.0, "isotope": "67Zn", "quadrupole_coupling_size_MHz": 5.33, "highest_NQR_line_MHz": 1.6}}}, "structure": {"cell": {"a": 3.147, "c": 15.213}, "sites": [["Hf", "2g", 0, 0, 0.1049], ["Hf", "2g", 0, 0, 0.3142], ["Co", "1c", 0.5, 0.5, 0], ["Co", "2h", 0.5, 0.5, 0.2094], ["Co", "2h", 0.5, 0.5, 0.4129], ["Zn", "1b", 0, 0, 0.5]], "relaxed_in": "r²SCAN", "starting_structure": "a calculated one from the Alexandria database"}, "ground_state": {"method": "r²SCAN", "program": "dft", "energy_above_hull_meV_per_atom": 17, "magnetic_order": "ferrimagnetic", "kind_of_order_is_decided_in_this_method": false}, "notes_on_the_results": {"notes": ["At Co2, a coarser mesh of k-points changes the gradient by 5%.", "By Löwdin's projections, Co1's d orbitals hold 7.77 electrons, and dxy + dx²−y² − (dxz + dyz)/2 − dz² is 0.00, with z along the axis of Vzz; Co2's d orbitals hold 7.77 electrons, and dxy + dx²−y² − (dxz + dyz)/2 − dz² is +0.02, with z along the axis of Vzz; Co3's d orbitals hold 7.91 electrons, and dxy + dx²−y² − (dxz + dyz)/2 − dz² is −0.06, with z along the axis of Vzz. These counts move charge from anions to cations, so they compare only between sites with like neighbours, and to about 0.03 electron. A positive imbalance makes Vzz more positive, but uneven p orbitals, which aren't counted, often outweigh it.", "At Hf1, Hf2 and Zn, a coarser mesh of k-points may change the gradient by up to a quarter, or by 0.04 × 10²¹ V/m² where it is small.", "The gradients are those of the magnetic state, whose order, uneven filling of the orbitals or slight distortion can give a site a gradient or an asymmetry that the structure's symmetry forbids. Where it makes a site's atoms differ, the largest is given. Vzz runs from −0.40 to +0.51 at Co2, from −3.47 to −2.29 at Co3, from −0.70 to −0.02 at Hf1 and from +2.41 to +5.00 at Hf2. An NQR line leaves out the hyperfine field of that order, which would split it.", "The remaining notes are on the crystal's structure and ground state.", "The magnetic order is undecided, since the lowest states are too close to rank with confidence."]}, "run_times": {"this_property": ["r²SCAN single point with electric field gradients, 2 runs (10 atoms, spin-polarised): 2.1 min (1,176 k-points) and 4.6 min (2,592 k-points) on 16 vCPUs (Intel Xeon).", "r²SCAN single point (10 atoms, 576 k-points, spin-polarised): 7.3 min on 4 vCPUs (Intel Xeon).", "Together these used 2.3 vCPU-hours."]}}